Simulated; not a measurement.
{"formula": "RbFeHfS3", "space_group": "P-1", "property": "refractive index and optical absorption", "method": {"name": "r²SCAN by independent particles, moved to HSE06's gap, without excitons, local fields, phonons or spin–orbit coupling", "program": "dft", "known_error": "We have no test on magnets, and in our tests on 54 other crystals with direct gaps over 1.2 eV, it missed the refractive index measured below the gap by 3% on average."}, "notes": ["HSE06 can open a false gap in a magnetic chalcogenide, pnictide or intermetallic compound of V, Cr, Fe, Co or Ni that is really a metal, or make a real gap far too wide: in one of our tests three times the measured one.", "The onsets share the error of HSE06's gap. In our tests on 44 magnetic insulators of 3d metals, HSE06 missed the measured gap, mostly an edge of absorption, by 0.7 eV on average, and was usually too wide.", "The remaining notes are on the crystal's structure and ground state.", "r²SCAN's large moments can open a gap in a chalcogenide or pnictide of Fe, Co or Ni that is really a metal, as FeSe is, though a real gap may also be over twice as wide.", "r²SCAN can choose the wrong magnetic order, or give one to a crystal that really has none.", "r²SCAN puts the magnetic metals Cr, Fe and Co too low in energy beside many of their compounds, so this crystal's energy above the hull may be too high."], "caution": "Some of these results are doubtful; see the notes after them.", "values": {"refractive_index_at_long_wavelengths": 2.74, "electronic_permittivity": 7.5, "refractive_index_at_589_nm": 2.88, "refractive_index_at_589_nm_by_polarisation": {"at 32° from c": 2.36, "at 56° from b": 2.93, "at 3° from a": 3.29}, "birefringence_at_long_wavelengths": 0.714, "birefringence_at_589_nm": 0.932, "abbe_number": null, "onset_of_direct_absorption_at_1_per_μm_eV": 0.96, "onset_above_band_gap_eV": 0.08, "onset_of_direct_absorption_at_10_per_μm_eV": 1.6, "direct_absorption_at_589_nm_per_μm": 9.6, "efficiency_of_an_ideal_solar_cell_0.5_μm_thick_by_direct_absorption_percent": 25.8}, "structure": {"cell": {"a": 7.439, "b": 8.779, "c": 9.406, "alpha": 113.92, "beta": 90.35, "gamma": 90.2}, "sites": [["Rb", "2i", 0.1229, 0.2755, 0.2529], ["Rb", "2i", 0.3756, 0.7245, 0.7492], ["Fe", "2i", 0.1078, 0.4216, 0.9044], ["Fe", "2i", 0.3645, 0.5933, 0.1069], ["Hf", "2i", 0.1254, 0.8106, 0.3366], ["Hf", "2i", 0.3854, 0.1814, 0.6578], ["S", "2i", 0.1255, 0.7224, 0.042], ["S", "2i", 0.1276, 0.9748, 0.6432], ["S", "2i", 0.1299, 0.3738, 0.6427], ["S", "2i", 0.3733, 0.6254, 0.3644], ["S", "2i", 0.3742, 0.0297, 0.3561], ["S", "2i", 0.3742, 0.3005, 0.9545]], "relaxed_in": "r²SCAN", "starting_structure": "a calculated one from the Alexandria database"}, "ground_state": {"method": "r²SCAN", "program": "dft", "energy_above_hull_meV_per_atom": 6, "magnetic_order": "antiferromagnetic"}, "notes_on_the_results": {"notes": ["Every transition is moved up by 0.51 eV, which makes the least direct gap 0.90 eV, as in HSE06. That is also its band gap, to within 0.02 eV.", "The transition across r²SCAN's least direct gap is forbidden or nearly so: its Kane energy 2|p|²/m is under 0.01 eV. The first transition at that point whose mean Kane energy is 1 eV or more lies 2.67 eV higher.", "Some polarisation reaches 1 per μm at 0.92 eV, and at 1.36 eV all of them do, a spread of 0.44 eV. The first polarisation lies at 56° from c and the last at 26° from b, 86° apart. In between, the strongest absorption falls back to 1.5 per μm, at 1.16 eV.", "Up to 8 eV, the mean ε₂, smoothed by 0.1 eV, has peaks of 4.0 at 1.7 eV, 4.8 at 2.6 eV and 5.2 at 3.8 eV.", "Light of 589 nm lies above the direct gap, so the index there is the real part of a complex one, which we haven't tested and which can change fast with the wavelength. The mean index rises by 0.2733 from 656 to 486 nm, for an Abbe number of 6.9, which doesn't count, since the crystal absorbs at or near those wavelengths.", "Sunlight (AM1.5G) offers 52.1 mA/cm² above the band gap of 0.89 eV, of which a film 500 nm thick on a mirror, with no reflection at its front, absorbs 46.7. With only the radiative loss of a perfect absorber with that gap, a film's efficiency would be 25.8%. That is as uncertain as the absorption near the edge.", "The shift exceeds the gap that it corrects, so the strength of the absorption near the edge is uncertain. Where that absorption is strong, the index is uncertain too, even at long wavelengths. In a magnet one shift for all transitions is crude, and those within an ion's own shell, which colour many such crystals, are missing.", "The remaining notes are on the crystal's structure and ground state.", "The crystal's relaxation began in space group P2_1/m with 12 atoms in the primitive cell, and didn't keep that symmetry.", "The pattern of the opposed spins is in doubt, since the order that was lowest in rougher runs seems to lack a change of structure by which the ground state gained."]}, "run_times": {"this_property": ["HSE06 single point with band energies, 2 runs (48 atoms, 8 k-points, bands at 2 k-points, spin-polarised): 3.1 to 3.4 min each on 32 vCPUs (Intel Xeon).", "PBEsol+U single point, 6 runs (48 atoms, 4 k-points, spin-polarised): 46 s to 5.1 min each on 4 vCPUs (Intel Xeon), summing to 12 min.", "PBEsol+U search for the lowest filling of the orbitals (48 atoms, 4 k-points, spin-polarised, light settings): 4.4 min on 16 vCPUs (Intel Xeon).", "r²SCAN single point with independent-particle optics (48 atoms, 48 k-points, 562 bands, k·p interpolation between the k-points, spin-polarised): 17 min on 16 vCPUs (Intel Xeon).", "r²SCAN single point with independent-particle optics (48 atoms, 48 k-points, 1 k-point for the optics, 139 empty bands, spin-polarised): 4.7 min on 16 vCPUs (Intel Xeon).", "Together these used 11 vCPU-hours."]}}